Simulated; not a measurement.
{"formula": "Th2Mn12P7", "space_group": "P-6", "property": "Bader charges", "method": {"name": "r²SCAN, with Bader's analysis of the density", "program": "our DFT code", "known_error": "In our tests on over 100 crystals, our DFT code's and VASP's mean charges of an element differed by 0.01 e in the median, and by about 0.3 e at most, in perchlorates, where our DFT code's match a calculation with all the electrons."}, "notes": ["Sites are numbered by element in the order of the structure's list, and are given only where an element's atoms differ by 0.05 e or more.", "A Bader charge is not an oxidation state: in a salt it's usually smaller, and in an alloy it also counts how the atoms share the space.", "Our own script averages the atoms' charges, and gives any maximum of the density on a bond between two like atoms of a non-metal or metalloid to those atoms.", "Electrons between the atoms, as in an electride, count as an atom's unless the density has a maximum there.", "The values leave out spin–orbit coupling.", "The remaining notes are on the crystal's structure and ground state.", "r²SCAN can give a metal moments that are too large, or that the real one lacks, and can choose the wrong order.", "r²SCAN's large moments on Mn made several metals' volumes over 5% too large in our tests."], "caution": "The crystal's structure or ground state is in some doubt; see the notes after the results.", "values": {"mean_charges_e": {"Th": 1.7, "Mn": 0.56, "P": -1.45}, "charges_of_unlike_sites_e": {"Mn1": 0.5, "Mn2": 0.5, "Mn3": 0.42, "Mn4": 0.84, "P1": -1.31, "P2": -1.47, "P3": -1.49}, "mean_basin_volumes_Å3": {"Th": 20.2, "Mn": 11.5, "P": 18.1}}, "structure": {"cell": {"a": 9.726, "c": 3.732}, "sites": [["Th", "1a", 0, 0, 0], ["Th", "1d", "1/3", "2/3", 0.5], ["Mn", "3j", 0.0978, 0.3822, 0], ["Mn", "3j", 0.3926, 0.216, 0], ["Mn", "3k", 0.0486, 0.7623, 0.5], ["Mn", "3k", 0.5393, 0.1077, 0.5], ["P", "1e", "2/3", "1/3", 0], ["P", "3j", 0.0768, 0.6206, 0], ["P", "3k", 0.2548, 0.0442, 0.5]], "relaxed_in": "r²SCAN", "starting_structure": "a calculated one from the Materials Project"}, "ground_state": {"method": "r²SCAN", "program": "our DFT code", "energy_above_hull_meV_per_atom": 7, "magnetic_order": "antiferromagnetic"}, "notes_on_the_results": {"notes": ["The remaining notes are on the crystal's structure and ground state.", "A non-collinear magnetic order, of which none was calculated, is likely to be lower.", "In its magnetic order, a distortion strains the crystal by up to 0.3% and shifts atoms by up to 0.05 Å, which is averaged out in the structure that is given."]}, "run_times": {"this_property": ["Our DFT code, r²SCAN single point with Bader charges (42 atoms, 160 k-points, spin-polarised): 11 min on 16 vCPUs (AMD EPYC)."]}}